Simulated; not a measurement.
{"formula": "Mn4O7F", "space_group": "P1", "property": "plasma frequency and Fermi velocity", "method": {"name": "r²SCAN+U (U = 1.7 eV on Mn)", "program": "The DFT code and BoltzTraP2 26.3.1", "known_error": "In our tests on 28 metals, its plasma frequencies missed the measured ones by 13% in the median and were mostly too high, most of all in the magnets Fe and FeSn, at 1.7 and 2.6 times the measured."}, "notes": ["BoltzTraP2 interpolated the bands from 2341 irreducible k-points. The sums over the Fermi surface are at 300 K, without spin–orbit coupling. The plasma frequency is Drude's, unscreened. All electrons are taken to have one mean free path λ, which isn't calculated. Correlations that make electrons heavier are left out.", "These figures depend on the U, and this method can leave a real Mott insulator metallic.", "These are the figures of the magnetic order that is given, and can change much with that order.", "The remaining notes are on the crystal's structure and ground state.", "r²SCAN+U can choose the wrong magnetic order, or give one to a crystal that really has none."], "caution": "Some of these results are doubtful; see the notes after them.", "structure": {"cell": {"a": 4.399, "b": 4.859, "c": 5.397, "alpha": 89.51, "beta": 88.32, "gamma": 89.4}, "sites": [["Mn", "1a", 0, 0, 0], ["Mn", "1a", 0.0041, 0.4826, 0.6939], ["Mn", "1a", 0.5083, 0.9791, 0.4996], ["Mn", "1a", 0.5191, 0.4758, 0.2227], ["O", "1a", 0.2459, 0.157, 0.746], ["O", "1a", 0.2771, 0.1563, 0.2453], ["O", "1a", 0.2832, 0.6539, 0.47], ["O", "1a", 0.7306, 0.3021, 0.463], ["O", "1a", 0.7495, 0.8093, 0.2463], ["O", "1a", 0.7799, 0.8198, 0.7471], ["O", "1a", 0.7801, 0.3178, 0.9726], ["F", "1a", 0.2562, 0.6684, 0.985]], "relaxed_in": "r²SCAN+U (U = 1.7 eV on Mn)", "starting_structure": "a calculated one from the Materials Project"}, "values": {"plasma_frequency_eV": 0.3, "rms_fermi_velocity_1e5_m_per_s": 1.21, "resistivity_times_mean_free_path_1e-16_ohm_m2": 716, "lowest_plasma_frequency_eV": 0.21, "highest_plasma_frequency_eV": 0.39, "resistivity_times_mean_free_path_along_best_axis_1e-16_ohm_m2": 451, "resistivity_times_mean_free_path_along_worst_axis_1e-16_ohm_m2": null, "spin_polarisation_of_current_percent": 100}, "ground_state": {"method": "r²SCAN+U", "program": "dft", "energy_above_hull_meV_per_atom": 54, "magnetic_order": "ferromagnetic"}, "notes_on_the_results": {"notes": ["The plasma frequency is 0.39 eV at 17° from [111], 0.26 at 11° from [01−1] and 0.21 at 13° from [1−1−1], with a root mean square of 0.30.", "The resistivity times λ is 451 × 10⁻¹⁶ Ω m² at 16° from [111], 877 at 10° from [01−1] and 1200 at 13° from [1−1−1], with a harmonic mean of 716. A product of over 999 isn't given as a value, since it is only rough, and the k-mesh's noise can make it far too low.", "The mean plasma frequency is 0.30 eV for the majority spin and 0.00 eV for the minority spin, which add in squares. In these sums the two spins have 0.02 and 0.00 states per eV and atom. With one relaxation time, the current's spin polarisation is 100%, in favour of the majority spin.", "In this method it has few carriers, whose number rests on a slight overlap of the bands, so these figures are only rough.", "The remaining notes are on the crystal's structure and ground state.", "The crystal comes out as a metal with its U, which suits insulators: a U favours moments, and an order of charges or orbitals that would open a gap can be missed."]}, "run_times": {"this_property": ["r²SCAN+U single point with band energies, 8 runs (12 atoms, 756 k-points, spin-polarised): from 55 s (bands at 320 k-points) to 2.1 min (bands at 781 k-points) on 16 vCPUs, summing to 9.4 min.", "BoltzTraP2, band interpolation and Boltzmann transport, 3 runs (12 atoms, 3 bands): from 2 s (316 irreducible k-points) to 27 s (2,341 irreducible k-points) on 4 vCPUs (AMD EPYC), summing to 33 s.", "Together these used 2.5 vCPU-hours."]}}